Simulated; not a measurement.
{"formula": "CaLaFeO4", "space_group": "I4mm", "property": "band gap", "method": {"name": "HSE06, without phonons or spin–orbit coupling", "program": "dft", "known_error": "In our tests on 44 magnetic insulators of 3d metals, HSE06 missed the measured gap, mostly an edge of absorption, by 0.7 eV on average, and was usually too wide."}, "notes": ["Whether the gap is direct is judged in the zone of the magnetic cell, which is twice as large as the crystal's primitive cell and folds its bands.", "Excitations within a partly filled d shell can absorb light far below this gap.", "The remaining notes are on the crystal's structure and ground state.", "r²SCAN+U can choose the wrong magnetic order, or give one to a crystal that really has none."], "values": {"band_gap_eV": 3.66, "gap_type": "indirect, but nearly direct", "least_direct_gap_eV": 3.68, "sizes_of_the_largest_moments_within_atomic_spheres_μB": {"Fe": 3.89, "O": 0.12}}, "structure": {"cell": {"a": 3.84, "c": 12.389}, "sites": [["Ca", "2a", 0, 0, 0], ["La", "2a", 0, 0, 0.2845], ["Fe", "2a", 0, 0, 0.6307], ["O", "2a", 0, 0, 0.4708], ["O", "2a", 0, 0, 0.8172], ["O", "4b", 0, 0.5, 0.144]], "relaxed_in": "r²SCAN+U (U = 2.5 eV on Fe)", "starting_structure": "a calculated one from the Alexandria database"}, "ground_state": {"method": "r²SCAN+U", "program": "dft", "energy_above_hull_meV_per_atom": 61, "band_gap_eV": 2.65, "magnetic_order": "antiferromagnetic"}, "run_times": {"this_property": ["HSE06 single point with band energies (14 atoms, 36 k-points, bands at 5 k-points, spin-polarised): 34 s on 16 vCPUs (AMD EPYC)."]}}